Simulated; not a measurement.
{"material": "amorphous Ga₀.₇In₀.₃O₁.₀₉N₀.₂₇ on GaN", "family": "amorphous insulators on GaN and silicon carbide", "design": {"channel": "GaN", "host": "Ga", "guest": "In", "share": 0.3, "nitrogen": 0.2}, "what": "one periodic stack of amorphous Ga₀.₇In₀.₃O₁.₀₉N₀.₂₇ and GaN(0001), with two interfaces", "formula": "Ga160In17H18N137O69", "method": "Quenched from the melt with the learned potential PET-MAD, and partly relaxed in r²SCAN with the channel's inner planes held. The barriers use this stack's line-up, HSE06 edges for the channel, and dielectric-dependent PBE0 edges for the vibrating glass. The channel is two mirrored halves, whose backs are capped with hydrogen and face each other across a gap.", "check_against_measurements": {"summary": "Barriers for holes were compared with 18 photoemission values from three groups, mostly of simple oxides on GaN. A change of insulator within one group's values was 0.63 eV off, against 1.03 eV for predicting no change, but among the metal oxides alone it was hardly better than predicting no change. Barriers for electrons failed the same check (1.6 eV off, no better than no change), and oxynitrides, the interface's own dipole and the other properties are unchecked.", "properties": {"barrier for holes": {"bar": "missed, with an error in a change of 0.63 eV, where 0.5 was allowed and predicting no change gives 1.03", "least_change_taken_as_resolved": "0.65 eV"}}, "failed": {"barrier for electrons": "an error in a change of 1.63 eV, against a bar of 0.50 and 1.60 for predicting no change"}}, "known_limit": "Against 12 measured cases on GaN and SiC, ten of this method's conduction edges were within about 0.8 eV, as often high as low. MgO's was about 3 eV too low, and that of an oxide of Al and Ti 1.5 eV too high. So a change in the barrier for electrons between insulators was no better than predicting none.", "caveats": ["By our own rule, a cell is partly crystallised if its cations' strongest Bragg peak is over half a perfect crystal's. Glassy ones have 0.15 to 0.4 of it, and some lie between.", "The hybrid's gaps of these glasses can miss those of real films by about 2 eV either way. Silica's is 9.9 eV against a measured 8.9 (Afanas'ev and Stesmans, 2000), and MgO's barriers on GaN are 2.3 eV for holes and 0.1 for electrons, against a measured 1.2 and 2.8 (Supardan and colleagues, 2019)."], "against_photoemission": "This very pair wasn't compared. In the check's Ga₂O₃ on GaN, the insulator's conduction edge over the channel's valence edge is 0.38 eV below one group's measured value, and the barrier for holes is within 0.1 eV of one group's measured value. Nitrogen moves the valence edge, and this design may miss by another amount.", "quench_ps": 13.8, "partly_crystallised": false, "strongest_bragg_peak_of_the_cations": 0.327, "barriers_ev": {"electrons": -0.853, "holes": 0.366}, "r2scan_gap_at_one_k_point_ev": 1.16, "largest_force_left_ev_angstrom": 0.111, "structure_from_learned_potential": {"lattice_angstrom": [[9.567, 5.524, 0.0], [-9.567, 5.524, 0.0], [0.0, 0.0, 48.781]], "sites_fractional": [["Ga", 0.0003, 0.4985, 0.5741], ["Ga", 0.1663, 0.8267, 0.5761], ["Ga", 0.9999, 0.9911, 0.5723], ["Ga", 0.1617, 0.3283, 0.5753], ["Ga", 0.3362, 0.6625, 0.5762], ["Ga", 0.3295, 0.165, 0.5757], ["Ga", 0.4968, 0.4946, 0.5747], ["Ga", 0.6648, 0.8279, 0.5745], ["Ga", 0.5037, 0.9961, 0.578], ["Ga", 0.6672, 0.3323, 0.5748], ["Ga", 0.8303, 0.6608, 0.5736], ["Ga", 0.8329, 0.1631, 0.5764], ["N", 0.1698, 0.6642, 0.5624], ["N", 0.3339, 0.9974, 0.5645], ["N", 0.1657, 0.1632, 0.5613], ["N", 0.3305, 0.4947, 0.562], ["N", 0.499, 0.8316, 0.5619], ["N", 0.4971, 0.3284, 0.5619], ["N", 0.6636, 0.661, 0.5617], ["N", 0.8325, 0.9957, 0.5618], ["N", 0.6659, 0.1633, 0.5629], ["N", 0.8332, 0.4956, 0.561], ["N", 0.0009, 0.8244, 0.5612], ["N", 0.9969, 0.3304, 0.5618], ["Ga", 0.1676, 0.6666, 0.5223], ["Ga", 0.334, 0.9998, 0.5231], ["Ga", 0.1673, 0.1671, 0.5217], ["Ga", 0.3328, 0.4995, 0.5222], ["Ga", 0.4995, 0.8335, 0.5223], ["Ga", 0.4995, 0.3327, 0.522], ["Ga", 0.6661, 0.6661, 0.5218], ["Ga", 0.8328, 0.9998, 0.522], ["Ga", 0.6666, 0.1658, 0.5227], ["Ga", 0.8333, 0.499, 0.5215], ["Ga", 0.0005, 0.8318, 0.5215], ["Ga", 0.9994, 0.3325, 0.5221], ["N", 0.0, 0.5, 0.5088], ["N", 0.1667, 0.8333, 0.5088], ["N", 0.0, 0.0, 0.5088], ["N", 0.1667, 0.3333, 0.5088], ["N", 0.3333, 0.6667, 0.5088], ["N", 0.3333, 0.1667, 0.5088], ["N", 0.5, 0.5, 0.5088], ["N", 0.6667, 0.8333, 0.5088], ["N", 0.5, 0.0, 0.5088], ["N", 0.6667, 0.3333, 0.5088], ["N", 0.8333, 0.6667, 0.5088], ["N", 0.8333, 0.1667, 0.5088], ["Ga", 0.0, 0.5, 0.4687], ["Ga", 0.1667, 0.8333, 0.4687], ["Ga", 0.0, 0.0, 0.4687], ["Ga", 0.1667, 0.3333, 0.4687], ["Ga", 0.3333, 0.6667, 0.4687], ["Ga", 0.3333, 0.1667, 0.4687], ["Ga", 0.5, 0.5, 0.4687], ["Ga", 0.6667, 0.8333, 0.4687], ["Ga", 0.5, 0.0, 0.4687], ["Ga", 0.6667, 0.3333, 0.4687], ["Ga", 0.8333, 0.6667, 0.4687], ["Ga", 0.8333, 0.1667, 0.4687], ["N", 0.1667, 0.6667, 0.4556], ["N", 0.3333, 1.0, 0.4556], ["N", 0.1667, 0.1667, 0.4556], ["N", 0.3333, 0.5, 0.4556], ["N", 0.5, 0.8333, 0.4556], ["N", 0.5, 0.3333, 0.4556], ["N", 0.6667, 0.6667, 0.4556], ["N", 0.8333, 1.0, 0.4556], ["N", 0.6667, 0.1667, 0.4556], ["N", 0.8333, 0.5, 0.4556], ["N", 0.0, 0.8333, 0.4556], ["N", 1.0, 0.3333, 0.4556], ["Ga", 0.1667, 0.6667, 0.4155], ["Ga", 0.3333, 1.0, 0.4155], ["Ga", 0.1667, 0.1667, 0.4155], ["Ga", 0.3333, 0.5, 0.4155], ["Ga", 0.5, 0.8333, 0.4155], ["Ga", 0.5, 0.3333, 0.4155], ["Ga", 0.6667, 0.6667, 0.4155], ["Ga", 0.8333, 1.0, 0.4155], ["Ga", 0.6667, 0.1667, 0.4155], ["Ga", 0.8333, 0.5, 0.4155], ["Ga", 0.0, 0.8333, 0.4155], ["Ga", 1.0, 0.3333, 0.4155], ["N", 0.0, 0.5, 0.4023], ["N", 0.1667, 0.8333, 0.4023], ["N", 0.0, 0.0, 0.4023], ["N", 0.1667, 0.3333, 0.4023], ["N", 0.3333, 0.6667, 0.4023], ["N", 0.3333, 0.1667, 0.4023], ["N", 0.5, 0.5, 0.4023], ["N", 0.6667, 0.8333, 0.4023], ["N", 0.5, 0.0, 0.4023], ["N", 0.6667, 0.3333, 0.4023], ["N", 0.8333, 0.6667, 0.4023], ["N", 0.8333, 0.1667, 0.4023], ["Ga", 0.0, 0.5, 0.3622], ["Ga", 0.1667, 0.8333, 0.3622], ["Ga", 0.0, 0.0, 0.3622], ["Ga", 0.1667, 0.3333, 0.3622], ["Ga", 0.3333, 0.6667, 0.3622], ["Ga", 0.3333, 0.1667, 0.3622], ["Ga", 0.5, 0.5, 0.3622], ["Ga", 0.6667, 0.8333, 0.3622], ["Ga", 0.5, 0.0, 0.3622], ["Ga", 0.6667, 0.3333, 0.3622], ["Ga", 0.8333, 0.6667, 0.3622], ["Ga", 0.8333, 0.1667, 0.3622], ["N", 0.1667, 0.6667, 0.3491], ["N", 0.3333, 1.0, 0.3491], ["N", 0.1667, 0.1667, 0.3491], ["N", 0.3333, 0.5, 0.3491], ["N", 0.5, 0.8333, 0.3491], ["N", 0.5, 0.3333, 0.3491], ["N", 0.6667, 0.6667, 0.3491], ["N", 0.8333, 1.0, 0.3491], ["N", 0.6667, 0.1667, 0.3491], ["N", 0.8333, 0.5, 0.3491], ["N", 0.0, 0.8333, 0.3491], ["N", 1.0, 0.3333, 0.3491], ["H", 0.3333, 1.0, 0.3282], ["H", 0.1667, 0.1667, 0.3282], ["H", 0.3333, 0.5, 0.3282], ["H", 0.5, 0.8333, 0.3282], ["H", 0.6667, 0.6667, 0.3282], ["H", 0.6667, 0.1667, 0.3282], ["H", 0.8333, 0.5, 0.3282], ["H", 0.0, 0.8333, 0.3282], ["H", 1.0, 0.3333, 0.3282], ["Ga", 0.001, 0.5028, 0.9972], ["Ga", 0.1677, 0.8325, 0.0012], ["Ga", 0.0061, 0.9992, 0.0021], ["Ga", 0.1691, 0.337, 0.9995], ["Ga", 0.3339, 0.6625, 0.996], ["Ga", 0.3383, 0.1717, 0.9999], ["Ga", 0.4994, 0.4982, 0.0024], ["Ga", 0.6657, 0.8339, 0.0002], ["Ga", 0.498, 0.0018, 0.9989], ["Ga", 0.67, 0.3393, 0.9986], ["Ga", 0.837, 0.6723, 0.0033], ["Ga", 0.8357, 0.1666, 0.0017], ["N", 0.17, 0.6649, 0.0119], ["N", 0.3335, 0.0016, 0.0129], ["N", 0.1706, 0.1709, 0.0132], ["N", 0.3336, 0.5022, 0.0131], ["N", 0.4977, 0.8334, 0.0115], ["N", 0.5043, 0.3346, 0.0142], ["N", 0.6668, 0.6694, 0.014], ["N", 0.835, 0.998, 0.0129], ["N", 0.6662, 0.1672, 0.0122], ["N", 0.8373, 0.5037, 0.0134], ["N", 0.0048, 0.8351, 0.0151], ["N", 0.0015, 0.337, 0.0129], ["Ga", 0.1671, 0.6653, 0.0522], ["Ga", 0.3336, 0.0004, 0.053], ["Ga", 0.1681, 0.1682, 0.0531], ["Ga", 0.3328, 0.5009, 0.053], ["Ga", 0.4986, 0.8327, 0.0523], ["Ga", 0.501, 0.3332, 0.0535], ["Ga", 0.6665, 0.6672, 0.0538], ["Ga", 0.8332, 0.9994, 0.0533], ["Ga", 0.6659, 0.1669, 0.0527], ["Ga", 0.8343, 0.4995, 0.0531], ["Ga", 0.0011, 0.8336, 0.0544], ["Ga", 0.0008, 0.335, 0.0528], ["N", 0.0, 0.5, 0.0664], ["N", 0.1667, 0.8333, 0.0664], ["N", 0.0, 0.0, 0.0664], ["N", 0.1667, 0.3333, 0.0664], ["N", 0.3333, 0.6667, 0.0664], ["N", 0.3333, 0.1667, 0.0664], ["N", 0.5, 0.5, 0.0664], ["N", 0.6667, 0.8333, 0.0664], ["N", 0.5, 0.0, 0.0664], ["N", 0.6667, 0.3333, 0.0664], ["N", 0.8333, 0.6667, 0.0664], ["N", 0.8333, 0.1667, 0.0664], ["Ga", 0.0, 0.5, 0.1065], ["Ga", 0.1667, 0.8333, 0.1065], ["Ga", 0.0, 0.0, 0.1065], ["Ga", 0.1667, 0.3333, 0.1065], ["Ga", 0.3333, 0.6667, 0.1065], ["Ga", 0.3333, 0.1667, 0.1065], ["Ga", 0.5, 0.5, 0.1065], ["Ga", 0.6667, 0.8333, 0.1065], ["Ga", 0.5, 0.0, 0.1065], ["Ga", 0.6667, 0.3333, 0.1065], ["Ga", 0.8333, 0.6667, 0.1065], ["Ga", 0.8333, 0.1667, 0.1065], ["N", 0.1667, 0.6667, 0.1196], ["N", 0.3333, 1.0, 0.1196], ["N", 0.1667, 0.1667, 0.1196], ["N", 0.3333, 0.5, 0.1196], ["N", 0.5, 0.8333, 0.1196], ["N", 0.5, 0.3333, 0.1196], ["N", 0.6667, 0.6667, 0.1196], ["N", 0.8333, 1.0, 0.1196], ["N", 0.6667, 0.1667, 0.1196], ["N", 0.8333, 0.5, 0.1196], ["N", 0.0, 0.8333, 0.1196], ["N", 1.0, 0.3333, 0.1196], ["Ga", 0.1667, 0.6667, 0.1597], ["Ga", 0.3333, 1.0, 0.1597], ["Ga", 0.1667, 0.1667, 0.1597], ["Ga", 0.3333, 0.5, 0.1597], ["Ga", 0.5, 0.8333, 0.1597], ["Ga", 0.5, 0.3333, 0.1597], ["Ga", 0.6667, 0.6667, 0.1597], ["Ga", 0.8333, 1.0, 0.1597], ["Ga", 0.6667, 0.1667, 0.1597], ["Ga", 0.8333, 0.5, 0.1597], ["Ga", 0.0, 0.8333, 0.1597], ["Ga", 1.0, 0.3333, 0.1597], ["N", 0.0, 0.5, 0.1728], ["N", 0.1667, 0.8333, 0.1728], ["N", 0.0, 0.0, 0.1728], ["N", 0.1667, 0.3333, 0.1728], ["N", 0.3333, 0.6667, 0.1728], ["N", 0.3333, 0.1667, 0.1728], ["N", 0.5, 0.5, 0.1728], ["N", 0.6667, 0.8333, 0.1728], ["N", 0.5, 0.0, 0.1728], ["N", 0.6667, 0.3333, 0.1728], ["N", 0.8333, 0.6667, 0.1728], ["N", 0.8333, 0.1667, 0.1728], ["Ga", 0.0, 0.5, 0.213], ["Ga", 0.1667, 0.8333, 0.213], ["Ga", 0.0, 0.0, 0.213], ["Ga", 0.1667, 0.3333, 0.213], ["Ga", 0.3333, 0.6667, 0.213], ["Ga", 0.3333, 0.1667, 0.213], ["Ga", 0.5, 0.5, 0.213], ["Ga", 0.6667, 0.8333, 0.213], ["Ga", 0.5, 0.0, 0.213], ["Ga", 0.6667, 0.3333, 0.213], ["Ga", 0.8333, 0.6667, 0.213], ["Ga", 0.8333, 0.1667, 0.213], ["N", 0.1667, 0.6667, 0.2261], ["N", 0.3333, 1.0, 0.2261], ["N", 0.1667, 0.1667, 0.2261], ["N", 0.3333, 0.5, 0.2261], ["N", 0.5, 0.8333, 0.2261], ["N", 0.5, 0.3333, 0.2261], ["N", 0.6667, 0.6667, 0.2261], ["N", 0.8333, 1.0, 0.2261], ["N", 0.6667, 0.1667, 0.2261], ["N", 0.8333, 0.5, 0.2261], ["N", 0.0, 0.8333, 0.2261], ["N", 1.0, 0.3333, 0.2261], ["H", 0.3333, 1.0, 0.247], ["H", 0.1667, 0.1667, 0.247], ["H", 0.3333, 0.5, 0.247], ["H", 0.5, 0.8333, 0.247], ["H", 0.6667, 0.6667, 0.247], ["H", 0.6667, 0.1667, 0.247], ["H", 0.8333, 0.5, 0.247], ["H", 0.0, 0.8333, 0.247], ["H", 1.0, 0.3333, 0.247], ["Ga", 0.8309, 0.3141, 0.9484], ["N", 0.6796, 0.5492, 0.9234], ["O", 0.846, 0.1671, 0.9636], ["O", 0.2762, 0.525, 0.7107], ["In", 0.7951, 0.5982, 0.7981], ["Ga", 0.9938, 0.346, 0.6284], ["N", 0.4855, 0.1894, 0.9115], ["O", 0.7614, 0.9073, 0.8152], ["Ga", 0.9468, 0.9425, 0.8044], ["N", 0.6937, 0.3628, 0.9599], ["Ga", 0.0979, 0.0325, 0.7356], ["O", 0.2142, 0.1116, 0.8725], ["Ga", 0.0366, 0.8706, 0.9402], ["O", 0.936, 0.9661, 0.914], ["O", 0.8372, 0.5098, 0.6553], ["O", 0.2019, 0.9825, 0.9195], ["In", 0.6477, 0.1118, 0.7202], ["O", 0.5128, 0.3362, 0.6561], ["O", 0.0085, 0.9731, 0.6096], ["O", 0.1546, 0.8239, 0.9632], ["Ga", 0.5049, 0.6541, 0.6348], ["In", 0.6417, 0.5594, 0.8824], ["Ga", 0.6394, 0.2197, 0.7957], ["Ga", 0.4357, 0.7929, 0.8857], ["In", 0.9628, 0.1355, 0.6862], ["O", 0.1045, 0.1967, 0.7199], ["O", 0.4873, 0.486, 0.6133], ["N", 0.5962, 0.9151, 0.9074], ["O", 0.0292, 0.9991, 0.9645], ["O", 0.2359, 0.106, 0.7607], ["O", 0.5071, 0.4998, 0.9649], ["O", 0.9887, 0.6931, 0.9213], ["O", 0.2407, 0.6829, 0.6732], ["N", 0.0131, 0.1319, 0.8042], ["O", 0.3214, 0.1727, 0.6154], ["Ga", 0.5595, 0.3217, 0.691], ["O", 0.4139, 0.9584, 0.8683], ["O", 0.3851, 0.3665, 0.9169], ["Ga", 0.1899, 0.3025, 0.8019], ["N", 0.3309, 0.663, 0.955], ["In", 0.1902, 0.5765, 0.8538], ["N", 0.9648, 0.7911, 0.8095], ["O", 0.3551, 0.662, 0.6137], ["N", 0.6671, 0.3811, 0.8154], ["O", 0.5818, 0.2459, 0.7599], ["O", 0.6894, 0.2559, 0.6873], ["Ga", 0.0796, 0.7481, 0.8291], ["O", 0.7714, 0.024, 0.7102], ["N", 0.1178, 0.7553, 0.8668], ["In", 0.7879, 0.4395, 0.7427], ["In", 0.9321, 0.1752, 0.7641], ["Ga", 0.658, 0.6601, 0.95], ["O", 0.9787, 0.5364, 0.8292], ["O", 0.1128, 0.135, 0.6571], ["O", 0.2501, 0.753, 0.8202], ["O", 0.6216, 0.5999, 0.8254], ["O", 0.989, 0.7887, 0.6561], ["Ga", 0.4969, 0.841, 0.9427], ["O", 0.153, 0.423, 0.825], ["O", 0.362, 0.322, 0.8031], ["In", 0.3431, 0.8125, 0.6387], ["N", 0.8456, 0.1579, 0.6157], ["Ga", 0.5093, 0.4028, 0.8254], ["O", 0.5835, 0.7228, 0.7265], ["N", 0.8934, 0.0942, 0.8711], ["O", 0.4852, 0.3803, 0.8634], ["In", 0.501, 0.1664, 0.6336], ["O", 0.8034, 0.2416, 0.9137], ["Ga", 0.8374, 0.5542, 0.9451], ["Ga", 0.168, 0.6814, 0.9434], ["Ga", 0.9722, 0.6458, 0.6302], ["O", 0.5407, 0.0433, 0.8091], ["O", 0.8009, 0.5192, 0.8715], ["Ga", 0.8732, 0.4059, 0.6804], ["O", 0.1525, 0.9175, 0.7149], ["O", 0.8229, 0.6362, 0.6108], ["O", 0.4525, 0.9333, 0.7126], ["Ga", 0.3764, 0.2443, 0.8894], ["In", 0.6098, 0.1212, 0.8922], ["N", 0.005, 0.3492, 0.6687], ["Ga", 0.6708, 0.4948, 0.6342], ["In", 0.1549, 0.981, 0.6396], ["N", 0.1391, 0.3071, 0.6139], ["O", 0.1653, 0.3344, 0.9618], ["O", 0.0069, 0.5066, 0.6129], ["O", 0.9404, 0.5319, 0.7097], ["In", 0.9783, 0.7272, 0.6997], ["O", 0.157, 0.8052, 0.6155], ["O", 0.658, 0.6423, 0.6526], ["In", 0.0072, 0.1507, 0.944], ["Ga", 0.6819, 0.98, 0.6307], ["Ga", 0.3734, 0.0554, 0.9397], ["O", 0.3318, 0.5982, 0.8872], ["O", 0.3291, 0.9942, 0.662], ["Ga", 0.5291, 0.3574, 0.9402], ["Ga", 0.4098, 0.2317, 0.7508], ["Ga", 0.9756, 0.6131, 0.8867], ["O", 0.493, 0.7941, 0.8468], ["O", 0.4762, 0.9842, 0.9599], ["Ga", 0.5789, 0.555, 0.7351], ["N", 0.9886, 0.5086, 0.957], ["O", 0.6549, 0.4734, 0.7121], ["Ga", 0.198, 0.4945, 0.6752], ["Ga", 0.422, 0.9023, 0.8303], ["O", 0.8407, 0.7062, 0.9653], ["O", 0.3794, 0.19, 0.9631], ["O", 0.8254, 0.2423, 0.7975], ["Ga", 0.7743, 0.8705, 0.7256], ["O", 0.916, 0.9692, 0.7531], ["In", 0.4353, 0.7398, 0.6991], ["N", 0.1322, 0.3672, 0.7686], ["O", 0.0267, 0.4712, 0.8841], ["Ga", 0.992, 0.1128, 0.626], ["O", 0.7677, 0.238, 0.8585], ["O", 0.6508, 0.8179, 0.612], ["O", 0.6422, 0.8127, 0.961], ["O", 0.4268, 0.1774, 0.7126], ["O", 0.8298, 0.9799, 0.6535], ["N", 0.517, 0.9962, 0.6182], ["O", 0.9267, 0.5401, 0.7736], ["Ga", 0.2406, 0.9032, 0.8886], ["Ga", 0.7968, 0.4057, 0.8433], ["O", 0.0889, 0.2685, 0.9071], ["Ga", 0.2288, 0.3831, 0.7361], ["O", 0.8233, 0.2571, 0.7404], ["Ga", 0.814, 0.8053, 0.6631], ["Ga", 0.0584, 0.1032, 0.8854], ["O", 0.4057, 0.3973, 0.7414], ["Ga", 0.3102, 0.3442, 0.6316], ["In", 0.2823, 0.4713, 0.9283], ["In", 0.8431, 0.1201, 0.8297], ["Ga", 0.3292, 0.9925, 0.7005], ["In", 0.034, 0.4597, 0.7931], ["Ga", 0.7683, 0.9303, 0.8938], ["O", 0.7143, 0.5859, 0.7595], ["O", 0.6551, 0.3419, 0.6122], ["O", 0.3024, 0.8083, 0.914], ["N", 0.873, 0.8369, 0.6997], ["O", 0.5237, 0.8053, 0.6595], ["O", 0.7098, 0.7686, 0.8727], ["Ga", 0.6391, 0.7644, 0.837], ["O", 0.3439, 0.4868, 0.6567], ["Ga", 0.9333, 0.2775, 0.8868]]}, "structure_after_r2scan": {"lattice_angstrom": [[9.567, 5.524, 0.0], [-9.567, 5.524, 0.0], [0.0, 0.0, 48.781]], "sites_fractional": [["Ga", 0.0002, 0.5004, 0.5743], ["Ga", 0.1656, 0.8281, 0.5763], ["Ga", 0.9989, 0.9933, 0.5729], ["Ga", 0.1614, 0.3301, 0.5757], ["Ga", 0.3362, 0.6645, 0.5764], ["Ga", 0.3292, 0.1668, 0.5758], ["Ga", 0.4968, 0.4967, 0.5747], ["Ga", 0.665, 0.8302, 0.575], ["Ga", 0.5031, 0.9981, 0.578], ["Ga", 0.6669, 0.3341, 0.5748], ["Ga", 0.8297, 0.6621, 0.5737], ["Ga", 0.8339, 0.1662, 0.5764], ["N", 0.1697, 0.666, 0.5626], ["N", 0.3332, 0.9988, 0.5646], ["N", 0.165, 0.1648, 0.5616], ["N", 0.3302, 0.4965, 0.5622], ["N", 0.4993, 0.8333, 0.5622], ["N", 0.4968, 0.3303, 0.562], ["N", 0.6635, 0.6634, 0.5618], ["N", 0.8323, 0.9977, 0.562], ["N", 0.6661, 0.1651, 0.563], ["N", 0.8333, 0.4973, 0.5611], ["N", 0.0005, 0.8268, 0.5616], ["N", 0.9976, 0.3329, 0.5618], ["Ga", 0.1676, 0.6668, 0.5223], ["Ga", 0.3339, 1.0, 0.5231], ["Ga", 0.1672, 0.1673, 0.5218], ["Ga", 0.3326, 0.4997, 0.5223], ["Ga", 0.4997, 0.8337, 0.5224], ["Ga", 0.4994, 0.3329, 0.522], ["Ga", 0.666, 0.6665, 0.5218], ["Ga", 0.8327, 1.0, 0.5221], ["Ga", 0.6665, 0.166, 0.5227], ["Ga", 0.8334, 0.4992, 0.5216], ["Ga", 0.0005, 0.8322, 0.5217], ["Ga", 0.9995, 0.333, 0.522], ["N", 0.0, 0.5, 0.5088], ["N", 0.1667, 0.8333, 0.5088], ["N", 0.0, 0.0, 0.5088], ["N", 0.1667, 0.3333, 0.5088], ["N", 0.3333, 0.6667, 0.5088], ["N", 0.3333, 0.1667, 0.5088], ["N", 0.5, 0.5, 0.5088], ["N", 0.6667, 0.8333, 0.5088], ["N", 0.5, 0.0, 0.5088], ["N", 0.6667, 0.3333, 0.5088], ["N", 0.8333, 0.6667, 0.5088], ["N", 0.8333, 0.1667, 0.5088], ["Ga", 0.0, 0.5, 0.4687], ["Ga", 0.1667, 0.8333, 0.4687], ["Ga", 0.0, 0.0, 0.4687], ["Ga", 0.1667, 0.3333, 0.4687], ["Ga", 0.3333, 0.6667, 0.4687], ["Ga", 0.3333, 0.1667, 0.4687], ["Ga", 0.5, 0.5, 0.4687], ["Ga", 0.6667, 0.8333, 0.4687], ["Ga", 0.5, 0.0, 0.4687], ["Ga", 0.6667, 0.3333, 0.4687], ["Ga", 0.8333, 0.6667, 0.4687], ["Ga", 0.8333, 0.1667, 0.4687], ["N", 0.1667, 0.6667, 0.4556], ["N", 0.3333, 1.0, 0.4556], ["N", 0.1667, 0.1667, 0.4556], ["N", 0.3333, 0.5, 0.4556], ["N", 0.5, 0.8333, 0.4556], ["N", 0.5, 0.3333, 0.4556], ["N", 0.6667, 0.6667, 0.4556], ["N", 0.8333, 1.0, 0.4556], ["N", 0.6667, 0.1667, 0.4556], ["N", 0.8333, 0.5, 0.4556], ["N", 0.0, 0.8333, 0.4556], ["N", 1.0, 0.3333, 0.4556], ["Ga", 0.1667, 0.6667, 0.4155], ["Ga", 0.3333, 1.0, 0.4155], ["Ga", 0.1667, 0.1667, 0.4155], ["Ga", 0.3333, 0.5, 0.4155], ["Ga", 0.5, 0.8333, 0.4155], ["Ga", 0.5, 0.3333, 0.4155], ["Ga", 0.6667, 0.6667, 0.4155], ["Ga", 0.8333, 1.0, 0.4155], ["Ga", 0.6667, 0.1667, 0.4155], ["Ga", 0.8333, 0.5, 0.4155], ["Ga", 0.0, 0.8333, 0.4155], ["Ga", 1.0, 0.3333, 0.4155], ["N", 0.0, 0.5, 0.4023], ["N", 0.1667, 0.8333, 0.4023], ["N", 0.0, 0.0, 0.4023], ["N", 0.1667, 0.3333, 0.4023], ["N", 0.3333, 0.6667, 0.4023], ["N", 0.3333, 0.1667, 0.4023], ["N", 0.5, 0.5, 0.4023], ["N", 0.6667, 0.8333, 0.4023], ["N", 0.5, 0.0, 0.4023], ["N", 0.6667, 0.3333, 0.4023], ["N", 0.8333, 0.6667, 0.4023], ["N", 0.8333, 0.1667, 0.4023], ["Ga", 0.0, 0.5, 0.3622], ["Ga", 0.1667, 0.8333, 0.3622], ["Ga", 0.0, 0.0, 0.3622], ["Ga", 0.1667, 0.3333, 0.3622], ["Ga", 0.3333, 0.6667, 0.3622], ["Ga", 0.3333, 0.1667, 0.3622], ["Ga", 0.5, 0.5, 0.3622], ["Ga", 0.6667, 0.8333, 0.3622], ["Ga", 0.5, 0.0, 0.3622], ["Ga", 0.6667, 0.3333, 0.3622], ["Ga", 0.8333, 0.6667, 0.3622], ["Ga", 0.8333, 0.1667, 0.3622], ["N", 0.1667, 0.6667, 0.3491], ["N", 0.3333, 1.0, 0.3491], ["N", 0.1667, 0.1667, 0.3491], ["N", 0.3333, 0.5, 0.3491], ["N", 0.5, 0.8333, 0.3491], ["N", 0.5, 0.3333, 0.3491], ["N", 0.6667, 0.6667, 0.3491], ["N", 0.8333, 1.0, 0.3491], ["N", 0.6667, 0.1667, 0.3491], ["N", 0.8333, 0.5, 0.3491], ["N", 0.0, 0.8333, 0.3491], ["N", 1.0, 0.3333, 0.3491], ["H", 0.3333, 1.0, 0.3282], ["H", 0.1667, 0.1667, 0.3282], ["H", 0.3333, 0.5, 0.3282], ["H", 0.5, 0.8333, 0.3282], ["H", 0.6667, 0.6667, 0.3282], ["H", 0.6667, 0.1667, 0.3282], ["H", 0.8333, 0.5, 0.3282], ["H", 0.0, 0.8333, 0.3282], ["H", 1.0, 0.3333, 0.3282], ["Ga", 0.0, 0.5031, 0.9969], ["Ga", 0.1672, 0.8327, 0.0011], ["Ga", 0.0052, 0.9995, 0.0014], ["Ga", 0.1677, 0.3363, 0.9989], ["Ga", 0.3335, 0.6628, 0.9957], ["Ga", 0.3381, 0.1721, 0.9998], ["Ga", 0.4987, 0.4983, 0.0024], ["Ga", 0.6648, 0.8345, 0.9999], ["Ga", 0.4972, 0.0021, 0.9985], ["Ga", 0.6693, 0.3398, 0.9982], ["Ga", 0.8357, 0.6726, 0.0033], ["Ga", 0.8349, 0.1673, 0.0014], ["N", 0.1695, 0.6651, 0.0117], ["N", 0.3332, 0.0019, 0.0128], ["N", 0.1699, 0.1707, 0.0129], ["N", 0.3323, 0.5018, 0.0128], ["N", 0.497, 0.8339, 0.0114], ["N", 0.504, 0.3349, 0.0141], ["N", 0.666, 0.6702, 0.014], ["N", 0.8346, 0.9986, 0.0127], ["N", 0.6654, 0.1677, 0.012], ["N", 0.8368, 0.5042, 0.0133], ["N", 0.0043, 0.8357, 0.0149], ["N", 0.0011, 0.3375, 0.0127], ["Ga", 0.167, 0.6652, 0.0522], ["Ga", 0.3337, 0.0006, 0.0529], ["Ga", 0.1679, 0.1682, 0.0529], ["Ga", 0.3324, 0.5007, 0.0528], ["Ga", 0.4984, 0.8329, 0.0522], ["Ga", 0.501, 0.3332, 0.0534], ["Ga", 0.6663, 0.6673, 0.0538], ["Ga", 0.8332, 0.9995, 0.0532], ["Ga", 0.6657, 0.1669, 0.0525], ["Ga", 0.8342, 0.4996, 0.053], ["Ga", 0.0011, 0.8339, 0.0542], ["Ga", 0.0009, 0.3351, 0.0527], ["N", 0.0, 0.5, 0.0664], ["N", 0.1667, 0.8333, 0.0664], ["N", 0.0, 0.0, 0.0664], ["N", 0.1667, 0.3333, 0.0664], ["N", 0.3333, 0.6667, 0.0664], ["N", 0.3333, 0.1667, 0.0664], ["N", 0.5, 0.5, 0.0664], ["N", 0.6667, 0.8333, 0.0664], ["N", 0.5, 0.0, 0.0664], ["N", 0.6667, 0.3333, 0.0664], ["N", 0.8333, 0.6667, 0.0664], ["N", 0.8333, 0.1667, 0.0664], ["Ga", 0.0, 0.5, 0.1065], ["Ga", 0.1667, 0.8333, 0.1065], ["Ga", 0.0, 0.0, 0.1065], ["Ga", 0.1667, 0.3333, 0.1065], ["Ga", 0.3333, 0.6667, 0.1065], ["Ga", 0.3333, 0.1667, 0.1065], ["Ga", 0.5, 0.5, 0.1065], ["Ga", 0.6667, 0.8333, 0.1065], ["Ga", 0.5, 0.0, 0.1065], ["Ga", 0.6667, 0.3333, 0.1065], ["Ga", 0.8333, 0.6667, 0.1065], ["Ga", 0.8333, 0.1667, 0.1065], ["N", 0.1667, 0.6667, 0.1196], ["N", 0.3333, 1.0, 0.1196], ["N", 0.1667, 0.1667, 0.1196], ["N", 0.3333, 0.5, 0.1196], ["N", 0.5, 0.8333, 0.1196], ["N", 0.5, 0.3333, 0.1196], ["N", 0.6667, 0.6667, 0.1196], ["N", 0.8333, 1.0, 0.1196], ["N", 0.6667, 0.1667, 0.1196], ["N", 0.8333, 0.5, 0.1196], ["N", 0.0, 0.8333, 0.1196], ["N", 1.0, 0.3333, 0.1196], ["Ga", 0.1667, 0.6667, 0.1597], ["Ga", 0.3333, 1.0, 0.1597], ["Ga", 0.1667, 0.1667, 0.1597], ["Ga", 0.3333, 0.5, 0.1597], ["Ga", 0.5, 0.8333, 0.1597], ["Ga", 0.5, 0.3333, 0.1597], ["Ga", 0.6667, 0.6667, 0.1597], ["Ga", 0.8333, 1.0, 0.1597], ["Ga", 0.6667, 0.1667, 0.1597], ["Ga", 0.8333, 0.5, 0.1597], ["Ga", 0.0, 0.8333, 0.1597], ["Ga", 1.0, 0.3333, 0.1597], ["N", 0.0, 0.5, 0.1728], ["N", 0.1667, 0.8333, 0.1728], ["N", 0.0, 0.0, 0.1728], ["N", 0.1667, 0.3333, 0.1728], ["N", 0.3333, 0.6667, 0.1728], ["N", 0.3333, 0.1667, 0.1728], ["N", 0.5, 0.5, 0.1728], ["N", 0.6667, 0.8333, 0.1728], ["N", 0.5, 0.0, 0.1728], ["N", 0.6667, 0.3333, 0.1728], ["N", 0.8333, 0.6667, 0.1728], ["N", 0.8333, 0.1667, 0.1728], ["Ga", 0.0, 0.5, 0.213], ["Ga", 0.1667, 0.8333, 0.213], ["Ga", 0.0, 0.0, 0.213], ["Ga", 0.1667, 0.3333, 0.213], ["Ga", 0.3333, 0.6667, 0.213], ["Ga", 0.3333, 0.1667, 0.213], ["Ga", 0.5, 0.5, 0.213], ["Ga", 0.6667, 0.8333, 0.213], ["Ga", 0.5, 0.0, 0.213], ["Ga", 0.6667, 0.3333, 0.213], ["Ga", 0.8333, 0.6667, 0.213], ["Ga", 0.8333, 0.1667, 0.213], ["N", 0.1667, 0.6667, 0.2261], ["N", 0.3333, 1.0, 0.2261], ["N", 0.1667, 0.1667, 0.2261], ["N", 0.3333, 0.5, 0.2261], ["N", 0.5, 0.8333, 0.2261], ["N", 0.5, 0.3333, 0.2261], ["N", 0.6667, 0.6667, 0.2261], ["N", 0.8333, 1.0, 0.2261], ["N", 0.6667, 0.1667, 0.2261], ["N", 0.8333, 0.5, 0.2261], ["N", 0.0, 0.8333, 0.2261], ["N", 1.0, 0.3333, 0.2261], ["H", 0.3333, 1.0, 0.247], ["H", 0.1667, 0.1667, 0.247], ["H", 0.3333, 0.5, 0.247], ["H", 0.5, 0.8333, 0.247], ["H", 0.6667, 0.6667, 0.247], ["H", 0.6667, 0.1667, 0.247], ["H", 0.8333, 0.5, 0.247], ["H", 0.0, 0.8333, 0.247], ["H", 1.0, 0.3333, 0.247], ["Ga", 0.8291, 0.3151, 0.9476], ["N", 0.6772, 0.5508, 0.9233], ["O", 0.8443, 0.1692, 0.9635], ["O", 0.2792, 0.5278, 0.711], ["In", 0.7885, 0.604, 0.7987], ["Ga", 0.994, 0.3516, 0.6296], ["N", 0.4829, 0.1937, 0.9111], ["O", 0.7542, 0.9105, 0.8122], ["Ga", 0.9352, 0.9396, 0.7977], ["N", 0.6931, 0.3644, 0.9594], ["Ga", 0.1008, 0.0262, 0.7392], ["O", 0.2113, 0.1173, 0.8723], ["Ga", 0.0384, 0.871, 0.9405], ["O", 0.9312, 0.9744, 0.9123], ["O", 0.8353, 0.51, 0.6551], ["O", 0.2003, 0.9845, 0.9195], ["In", 0.6479, 0.1287, 0.7241], ["O", 0.5126, 0.3408, 0.656], ["O", 0.0047, 0.9786, 0.6104], ["O", 0.1529, 0.8227, 0.9632], ["Ga", 0.5038, 0.6584, 0.6355], ["In", 0.6353, 0.5649, 0.8827], ["Ga", 0.6328, 0.2226, 0.7958], ["Ga", 0.4322, 0.7944, 0.8848], ["In", 0.9633, 0.1201, 0.6892], ["O", 0.095, 0.1909, 0.7245], ["O", 0.4876, 0.4912, 0.6133], ["N", 0.5923, 0.9167, 0.9065], ["O", 0.0237, 0.9978, 0.9637], ["O", 0.2449, 0.0996, 0.7623], ["O", 0.5085, 0.5, 0.9651], ["O", 0.9826, 0.6968, 0.921], ["O", 0.241, 0.6865, 0.6738], ["N", 0.003, 0.1328, 0.7982], ["O", 0.3201, 0.1753, 0.6155], ["Ga", 0.5612, 0.3267, 0.6908], ["O", 0.4077, 0.9591, 0.8681], ["O", 0.3832, 0.371, 0.9165], ["Ga", 0.1783, 0.3062, 0.8012], ["N", 0.3296, 0.6626, 0.9547], ["In", 0.1798, 0.5764, 0.8538], ["N", 0.9536, 0.7964, 0.8115], ["O", 0.356, 0.6672, 0.614], ["N", 0.6575, 0.3841, 0.8147], ["O", 0.58, 0.239, 0.7584], ["O", 0.6881, 0.2585, 0.6875], ["Ga", 0.0725, 0.7527, 0.829], ["O", 0.7859, 0.0415, 0.7274], ["N", 0.112, 0.7573, 0.8667], ["In", 0.798, 0.4643, 0.742], ["In", 0.9295, 0.1939, 0.7601], ["Ga", 0.6563, 0.6614, 0.9499], ["O", 0.969, 0.5393, 0.8296], ["O", 0.1078, 0.1328, 0.6581], ["O", 0.2417, 0.7516, 0.82], ["O", 0.6096, 0.6038, 0.8225], ["O", 0.9808, 0.794, 0.656], ["Ga", 0.4949, 0.8417, 0.942], ["O", 0.1298, 0.411, 0.8263], ["O", 0.3492, 0.3248, 0.8037], ["In", 0.3439, 0.8167, 0.6394], ["N", 0.8473, 0.1635, 0.6158], ["Ga", 0.5005, 0.4073, 0.8249], ["O", 0.5832, 0.725, 0.7268], ["N", 0.8906, 0.1002, 0.8686], ["O", 0.481, 0.3872, 0.863], ["In", 0.4997, 0.1699, 0.6338], ["O", 0.7992, 0.2392, 0.9133], ["Ga", 0.8358, 0.5562, 0.9449], ["Ga", 0.1683, 0.6822, 0.9431], ["Ga", 0.9691, 0.6484, 0.6307], ["O", 0.5286, 0.0463, 0.8089], ["O", 0.793, 0.524, 0.8712], ["Ga", 0.8745, 0.4109, 0.6817], ["O", 0.1549, 0.9234, 0.7147], ["O", 0.821, 0.6382, 0.6108], ["O", 0.4602, 0.9447, 0.7122], ["Ga", 0.3735, 0.2492, 0.8889], ["In", 0.6048, 0.1227, 0.8916], ["N", 0.0049, 0.352, 0.6698], ["Ga", 0.6708, 0.4976, 0.6345], ["In", 0.1527, 0.9834, 0.6396], ["N", 0.1399, 0.3116, 0.6145], ["O", 0.1609, 0.331, 0.9611], ["O", 0.0061, 0.5098, 0.6132], ["O", 0.9432, 0.553, 0.7084], ["In", 0.9774, 0.7461, 0.6989], ["O", 0.1546, 0.8078, 0.6159], ["O", 0.6566, 0.6458, 0.653], ["In", 0.0009, 0.1495, 0.9426], ["Ga", 0.6821, 0.9891, 0.6304], ["Ga", 0.3731, 0.0587, 0.9392], ["O", 0.3258, 0.5998, 0.8863], ["O", 0.3275, 0.9968, 0.6619], ["Ga", 0.5273, 0.36, 0.9398], ["Ga", 0.4102, 0.2315, 0.7502], ["Ga", 0.9679, 0.6163, 0.8863], ["O", 0.4913, 0.8, 0.8459], ["O", 0.4737, 0.9842, 0.9596], ["Ga", 0.5727, 0.5551, 0.7352], ["N", 0.9875, 0.5105, 0.9564], ["O", 0.6526, 0.4796, 0.7118], ["Ga", 0.1974, 0.4972, 0.6759], ["Ga", 0.4139, 0.9028, 0.83], ["O", 0.8371, 0.7049, 0.9655], ["O", 0.379, 0.191, 0.963], ["O", 0.8173, 0.2465, 0.7956], ["Ga", 0.7755, 0.8659, 0.7302], ["O", 0.9236, 0.9233, 0.7561], ["In", 0.4342, 0.745, 0.7002], ["N", 0.1319, 0.3855, 0.7688], ["O", 0.0191, 0.4746, 0.8844], ["Ga", 0.993, 0.1207, 0.627], ["O", 0.7604, 0.2423, 0.8581], ["O", 0.6533, 0.8251, 0.6127], ["O", 0.6392, 0.8133, 0.9609], ["O", 0.4233, 0.1834, 0.7118], ["O", 0.8196, 0.9897, 0.6558], ["N", 0.5159, 0.9998, 0.6184], ["O", 0.9274, 0.5555, 0.7743], ["Ga", 0.236, 0.9029, 0.8886], ["Ga", 0.786, 0.4086, 0.8431], ["O", 0.0843, 0.2733, 0.906], ["Ga", 0.2297, 0.3907, 0.7376], ["O", 0.837, 0.2958, 0.7364], ["Ga", 0.8053, 0.8133, 0.6633], ["Ga", 0.0546, 0.1104, 0.8841], ["O", 0.4025, 0.3962, 0.7422], ["Ga", 0.3131, 0.3516, 0.6314], ["In", 0.2744, 0.4698, 0.9275], ["In", 0.8453, 0.1237, 0.8267], ["Ga", 0.3318, 0.9978, 0.7004], ["In", 0.0273, 0.4671, 0.7937], ["Ga", 0.7649, 0.9355, 0.8919], ["O", 0.7125, 0.5951, 0.7591], ["O", 0.6528, 0.344, 0.6121], ["O", 0.2967, 0.807, 0.9138], ["N", 0.8748, 0.8652, 0.6994], ["O", 0.5212, 0.8061, 0.6604], ["O", 0.705, 0.7724, 0.871], ["Ga", 0.6369, 0.7704, 0.8352], ["O", 0.3431, 0.4905, 0.6569], ["Ga", 0.9249, 0.2804, 0.8851]]}, "definitions": "The barrier for holes is the channel's valence edge less the insulator's, and that for electrons is the insulator's conduction edge less the channel's. By our own rule, the glass's valence edge passes over one filled level for every 20 anions, which in oxides usually puts it 0.2 to 0.7 eV under the highest, and with nitrogen can put it further. Its conduction edge passes over up to as many empty levels that are spread over fewer than ten atoms.", "run_times": ["r²SCAN and HSE06 on the channel's crystal (4 atoms): 11 s on 16 vCPUs (Intel Xeon).", "melt, quench and vibrations of the glass with PET-MAD, 6 runs (125 atoms): 2,183 to 3,270 s each on 4 vCPUs (AMD EPYC).", "r²SCAN relaxation of the glass in the DFT code, 5 runs (125 atoms): 107 to 531 s each on 16 vCPUs (AMD EPYC, Intel Xeon).", "levels of the glass in the DFT code, once with HSE06 and twice with dielectric-dependent PBE0, 5 runs (125 atoms): 410 to 652 s each on 16 vCPUs (AMD EPYC).", "r²SCAN relaxation of the glass in the DFT code, with no result: 263 s on 16 vCPUs (AMD EPYC).", "melt and quench of the insulator on the channel with PET-MAD, 10 runs (311 atoms): 1,279 to 1,990 s each on 16 vCPUs (AMD EPYC).", "r²SCAN relaxation of the stack in the DFT code, 10 runs (401 atoms): 484 to 831 s each on 16 vCPUs (AMD EPYC, Intel Xeon)."]}